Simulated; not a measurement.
{"formula": "Ba2Nb2O7", "space_group": "Cmc2_1", "property": "point defect", "of": {"defect": "interstitial Ba"}, "method": {"name": "HSE06 supercell at one k-point, with the atoms held where r²SCAN left them after a search in PBEsol, and corrected for its size", "program": "VASP 6.6.1, with our DFT code for the band gap and the permittivities, and pydefect 0.10.1 for the correction"}, "notes": ["Charges from +2 to 0 were calculated, in a supercell of 88 atoms whose images lie 10.0 Å apart. There, at one mean-value k-point, away from Γ, VASP relaxed seven defect structures with PBEsol, and then, with r²SCAN, the best at each charge that the defect held. A relaxation stops, often at its first step in the second functional, once it is predicted to gain under 4 meV more in the first or 8 meV in the second, and that gain is counted. One that runs out of steps may have up to 50 meV left. The size correction (after Kumagai and Oba) uses a static permittivity of 25 to 195 by axis.", "Only its likeliest places were calculated, so a lower one may have been missed. Only the nearest neighbours are listed, so longer bonds may be left out.", "In such a compound of Nb, HSE06's gap may be too wide as well as too narrow, and the levels' depths err with it.", "The remaining notes are on the crystal's structure and ground state.", "In a wide-gap oxide of Ti, V, Nb, Ta, Mo or W, the gap in r²SCAN is typically 0 to 15% below the measured edge of absorption, by our tests."], "caution": "Some of these results are doubtful; see the notes after them.", "values": {"host_band_gap_eV": 4.26, "stable_charges": null, "transition_levels": [{"charges": "+2/+1", "above_valence_band_eV": null, "below_conduction_band_eV": null}, {"charges": "+1/0", "above_valence_band_eV": null, "below_conduction_band_eV": null}]}, "structure": {"cell": {"a": 4.018, "b": 27.277, "c": 6.019}, "sites": [["Ba", "4a", 0, 0.0514, 0], ["Ba", "4a", 0, 0.2008, 0.4276], ["Nb", "4a", 0, 0.3364, 0.451], ["Nb", "4a", 0, 0.4389, 0.9934], ["O", "4a", 0, 0.0531, 0.5242], ["O", "4a", 0, 0.1527, 0.9833], ["O", "4a", 0, 0.2873, 0.6632], ["O", "4a", 0, 0.2968, 0.2116], ["O", "4a", 0, 0.3906, 0.7828], ["O", "4a", 0, 0.403, 0.2788], ["O", "4a", 0, 0.4941, 0.7899]], "relaxed_in": "r²SCAN", "starting_structure": "a guess, made by putting other elements into another crystal's structure, and relaxing or resizing it with learned potentials"}, "ground_state": {"method": "r²SCAN", "program": "our DFT code", "energy_above_hull_meV_per_atom": 10, "magnetic_order": "none"}, "notes_on_the_results": {"notes": ["VASP then ran HSE06 on three of the defect's structures and on the perfect cell, with the atoms held. Those are the states that were stable in r²SCAN or might become so, and the hybrid hasn't tested any other charge. The valence-band top is the perfect cell's highest level, moved by r²SCAN's step from its k-point to the true top, and the gap of 4.3 eV is HSE06's by our DFT code.", "The study in r²SCAN has these doubts. A separate search, for the crystal's doping limits, found this defect lower, with a formation energy at the valence-band top of −4.76 eV at a charge of +3. So which charges are stable isn't settled, nor is any level or energy that this undercuts. The hybrid ran only on its structures, so a level beside a charge of +3 isn't settled here either.", "A carrier that is widely spread in r²SCAN isn't shown to be localised in the hybrid. In so small a cell its exchange with itself and the size correction then make its level too deep, so that isn't settled.", "As the Fermi level rises through the gap, the defect's charge seems to go from +2 to +1, then 0. (+2/+1) isn't settled, and came out 3.68 eV above the valence-band top and 0.58 eV below the conduction-band bottom. (+1/0) isn't settled, and came out 3.70 eV above the valence-band top and 0.56 eV below the conduction-band bottom. No negative state was found to be stable in the gap.", "Counting from the valence-band top, the study from r²SCAN's energies, in the same gap, has (+2/+1) at 3.84 eV; (+1/0) at 3.90 eV.", "At a charge of +2, it has 7 O at 2.38 to 2.64 Å, and 3 Ba atoms have moved 0.9 to 1.2 Å away from it. At a charge of +1, with one unpaired electron and 71% of the atoms' spin on six Nb, it has 7 O at 2.39 to 2.63 Å, and 4 Ba atoms have moved 0.9 to 1.1 Å off their sites. At a charge of 0, it has 7 O at 2.39 to 2.63 Å, and 4 Ba atoms have moved 0.9 to 1.2 Å off their sites.", "At a charge of 0 a carrier has a wide orbital, which in so small a cell gains up to 0.10 eV too much by exchange with itself, so it may be bound that much less.", "No run was made at a negative charge, since the search stops where PBEsol shows no level of the defect's own for more electrons, so such a state isn't ruled out."], "on_the_method": {"known_error": "This sort of defect wasn't checked systematically, but donors' levels deeper than 0.1 eV were 0.3 eV from measured ones on average, and anion vacancies' 0.5 eV."}}, "run_times": {"this_property": ["Our DFT code, r²SCAN single point (22 atoms, 40 k-points): 19 s on 4 vCPUs (AMD EPYC).", "Our DFT code, HSE06 single point (22 atoms, 36 k-points): 82 s on 16 vCPUs (AMD EPYC).", "Our DFT code, r²SCAN single point with band energies (22 atoms, 100 k-points, bands at 4 k-points): 35 s on 4 vCPUs (AMD EPYC).", "Our DFT code, r²SCAN DFPT Γ-point phonons, permittivity and Born charges with their ground state (22 atoms, 40 k-points, further k-points of its own for the field's response): 1.8 min on 16 vCPUs (AMD EPYC).", "Our DFT code, r²SCAN DFPT Γ-point phonons with their ground state (22 atoms, 120 k-points): 3.3 min on 16 vCPUs (AMD EPYC).", "pydefect, finite-size charge corrections, 10 runs: 2 to 4 s each on 4 vCPUs, summing to 29 s.", "Its runs, timed or not, include those on the perfect crystal, and the semilocal search for the defect's structures."]}}